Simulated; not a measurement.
{"formula": "SnBS3", "space_group": "P2_1/c", "property": "effective masses", "method": {"name": "r²SCAN+rVV10 without spin–orbit coupling or phonons, as the bare bands' conductivity masses, averaged over each edge's carriers at 300 K", "program": "The DFT code and BoltzTraP2 26.3.1", "known_error": "In our tests against HSE06 with spin–orbit coupling, r²SCAN's mean masses were 8% off for the electrons of 12 semiconductors and 13% off for the holes of nine, which were mostly too light."}, "notes": ["A carrier's mass is the harmonic mean over directions.", "The distance to the next band is the least at one k-point, among the states within 0.1 eV of the edge.", "Spin–orbit coupling on its heavy atoms can change the masses markedly.", "Coordinates of k are in the reciprocal axes of the conventional cell.", "The remaining notes are on the crystal's structure and ground state.", "The gap in r²SCAN+rVV10 is typically 20 to 30% too narrow, by our tests."], "caution": "Some of these results are doubtful; see the notes after them.", "structure": {"cell": {"a": 7.852, "b": 6.329, "c": 10.783, "beta": 128.55}, "sites": [["Sn", "4e", 0.1361, 0.2428, 0.2015], ["B", "4e", 0.41, 0.6543, 0.4139], ["S", "4e", 0.1252, 0.6773, 0.219], ["S", "4e", 0.4109, 0.0982, 0.5186], ["S", "4e", 0.4252, 0.5637, 0.5926]], "relaxed_in": "r²SCAN+rVV10", "starting_structure": "a calculated one from the Alexandria database"}, "values": {"electron_mass_mₑ": 0.52, "electron_masses_by_direction_mₑ": {"along b": 0.3, "at 13° from the normal to the bc plane": 0.49, "at 13° from c": 2.9}, "electron_mass_within_layers_mₑ": 0.37, "electron_density_of_states_mass_mₑ": 1.3, "effective_density_of_conduction_states_at_300_K_per_cm3": 3.5e+19, "conduction_bottom_at": "near k = (0.48, 0.47, 0.03)", "distance_to_the_next_conduction_band_eV": 0.0, "hole_mass_mₑ": 1.6, "hole_masses_by_direction_mₑ": {"along b": 1.2, "at 2° from the normal to the bc plane": 1.5, "at 2° from c": 3.6}, "hole_mass_within_layers_mₑ": 1.3, "hole_density_of_states_mass_mₑ": 4.8, "effective_density_of_valence_states_at_300_K_per_cm3": 2.6e+20, "valence_top_at": "near k = (0.37, 0.37, −0.67)", "distance_to_the_next_valence_band_eV": 0.0}, "ground_state": {"method": "r²SCAN+rVV10", "program": "dft", "energy_above_hull_meV_per_atom": 114, "magnetic_order": "none"}, "notes_on_the_results": {"notes": ["A check of the slopes at some points suggests that the interpolation makes the electrons about 7% too light."]}, "run_times": {"this_property": ["r²SCAN+rVV10 single point with band energies, 6 runs (20 atoms, 24 k-points): from 7 s (bands at 46 k-points) to 31 s (bands at 320 k-points) on 16 vCPUs (AMD EPYC), summing to 1.9 min.", "r²SCAN+rVV10 single point with band energies (20 atoms, 24 k-points, bands at 2 k-points): 12 s on 4 vCPUs (AMD EPYC).", "BoltzTraP2, band interpolation and Boltzmann transport (20 atoms, 8 bands, 788 irreducible k-points): 25 s on 4 vCPUs (AMD EPYC).", "Together these used 34 vCPU-minutes."]}}